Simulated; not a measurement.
{"formula": "TlV3O8", "space_group": "P2_1/m", "property": "refractive index and optical absorption", "method": {"name": "r²SCAN by independent particles, moved to HSE06's gap, without excitons, local fields, phonons or spin–orbit coupling", "program": "dft", "known_error": "In our tests on 54 crystals with direct gaps over 1.2 eV, it missed the refractive index measured below the gap by 3% on average, while Abbe numbers were about a quarter too high, and absorption near the edge was often only half the measured."}, "notes": ["If p, d or f levels of Tl form a band edge, spin–orbit coupling mixes them, which can brighten a weak or forbidden transition, though not one that parity forbids, and can shrink the spread between polarisations.", "The onsets share the error of HSE06's gap. In our tests on 25 oxides of early transition metals to which it gave 2 to 4 eV, HSE06 missed the measured gap, mostly an edge of absorption, by 0.4 eV on average, and was usually too wide.", "Coordinates of k are in the reciprocal axes of the conventional cell.", "The remaining notes are on the crystal's structure and ground state.", "The gap in r²SCAN is typically 20 to 30% too narrow, by our tests."], "caution": "The crystal's structure or ground state is in some doubt; see the notes after the results.", "structure": {"cell": {"a": 5.016, "b": 8.409, "c": 7.85, "beta": 98.09}, "sites": [["Tl", "2e", 0.0274, 0.25, 0.4418], ["V", "2e", 0.0746, 0.25, 0.9291], ["V", "4f", 0.4442, 0.5544, 0.1838], ["O", "2e", 0.4114, 0.25, 0.7454], ["O", "2e", 0.8896, 0.25, 0.0777], ["O", "4f", 0.1207, 0.6005, 0.2262], ["O", "4f", 0.3185, 0.0879, 0.9946], ["O", "4f", 0.4232, 0.5634, 0.6688]], "relaxed_in": "r²SCAN", "starting_structure": "a measured one from the Crystallography Open Database"}, "values": {"refractive_index_at_long_wavelengths": 2.28, "electronic_permittivity": 5.22, "refractive_index_at_589_nm": 2.41, "refractive_index_at_589_nm_by_polarisation": {"at 13° from c": 2.29, "along b": 2.45, "at 21° from a": 2.49}, "birefringence_at_long_wavelengths": 0.146, "birefringence_at_589_nm": 0.199, "abbe_number": 13, "onset_of_direct_absorption_at_1_per_μm_eV": 3.27, "onset_above_band_gap_eV": 0.41, "onset_of_direct_absorption_at_10_per_μm_eV": 3.49, "direct_absorption_at_589_nm_per_μm": 0, "efficiency_of_an_ideal_solar_cell_0.5_μm_thick_by_direct_absorption_percent": 2.7}, "ground_state": {"method": "r²SCAN", "program": "dft", "energy_above_hull_meV_per_atom": 0, "magnetic_order": "none"}, "notes_on_the_results": {"notes": ["Every transition is moved up by 0.89 eV, which makes the least direct gap 2.86 eV, as in HSE06. That is also its band gap.", "The transition across r²SCAN's least direct gap, at the zone-boundary point k = (0.5, 0, −0.5), is forbidden or nearly so: its Kane energy 2|p|²/m is under 0.01 eV. The first transition at that point whose mean Kane energy is 1 eV or more lies 2.17 eV higher.", "Direct absorption that is under 1 per μm, but can still matter in a thick piece, begins at the least direct gap of 2.86 eV.", "Some polarisation reaches 1 per μm at 3.26 eV, and at 3.47 eV all of them do, a spread of 0.21 eV. The first polarisation lies nearly perpendicular to the bc plane and the last at 11° from c, 83° apart.", "Up to 10 eV, the mean ε₂, smoothed, has peaks of 4.6 at 4.2 eV, 6.3 at 5.9 eV and 6.9 at 8.0 eV.", "Sunlight (AM1.5G) offers 2.7 mA/cm² above the band gap of 2.86 eV, of which a film 500 nm thick on a mirror, with no reflection at its front, absorbs 1.2. With only the radiative loss of a perfect absorber with that gap, a film's efficiency would be 2.7%.", "The remaining notes are on the crystal's structure and ground state.", "Learned potentials relaxed some other structures of this formula and put them higher, and DFT didn't calculate them, so one may still be lower."]}, "run_times": {"this_property": ["HSE06 single point with band energies (24 atoms, 36 k-points, bands at 6 k-points): 50 s on 16 vCPUs (AMD EPYC).", "r²SCAN single point with independent-particle optics, 2 runs (24 atoms, 60 k-points): 74 s (1 k-point for the optics, 65 empty bands) and 22 min (101 empty bands) on 4 vCPUs (AMD EPYC).", "Together these used 1.8 vCPU-hours."]}}